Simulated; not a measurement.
{"material": "Cu(001) on MoSi₂(101) (molybdenum disilicide structure)", "family": "metal films on silicides and a germanide", "design": {"metal": "Cu(001)", "substrate": "MoSi2(101)"}, "interface": "Cu(001) on MoSi₂(101) (molybdenum disilicide structure)", "metal_structure": "fcc", "model": "A clean film on a clean face, at 0 K. It is strained to a common cell with at least six of its atoms to a layer, and never to a smaller one or a multiple of that, even where the two lattices match, so it usually meets the face at many different sites. The work of adhesion is the work to part them, or twice the metal's surface energy if that is less. The contact angle follows from it by the Young–Dupré equation.", "method": "r²SCAN+rVV10 with PAW at 450 eV, in the DFT code. The learned potential PET-MAD searched for the face's reconstruction and the film's placing, and DFT relaxed the lowest that it found, with the ceramic's lower half held and the film's outer layers rigid. There is no dipole correction. Each material's crystal and surface energy, and an insulator's band edges, were calculated once beforehand, and aren't among this design's timed runs.", "check_against_measurements": {"summary": "No measurement of wetting was found for these crystals, so the values are unchecked. On insulating oxides and halides, the same method's changes were 0.73 J/m² off, against 0.84 for predicting none.", "properties": {}}, "work_of_adhesion_J_per_m2": 3.29, "work_to_part_J_per_m2": 3.29, "work_to_part_before_sides_relax_J_per_m2": 3.49, "work_to_part_by_PET_MAD_J_per_m2": 2.77, "given_back_as_sides_relax_J_per_m2": {"film": 0.14, "ceramic": 0.06}, "contact_angle_degrees": 51, "metal_surface_energy_J_per_m2": 2.02, "ceramic_surface_energy_mean_of_both_faces_J_per_m2": 2.61, "first_layer_above_highest_ceramic_atom_angstrom": 1.73, "first_layer_to_nearest_ceramic_atom": {"Cu–Si": {"least_angstrom": 2.22, "mean_angstrom": 2.36, "film_atoms": 15, "film_atoms_near_the_least": 14, "near_means_within_angstrom": 0.35}, "Cu–Mo": {"least_angstrom": 2.75, "mean_angstrom": 3.02, "film_atoms": 15, "film_atoms_near_the_least": 9, "near_means_within_angstrom": 0.35}}, "in_the_top_angstrom_of_a_cell_of_the_bare_face": "1 Si and 1 Mo", "area_angstrom2": 94.4, "film_principal_strains": [0.0145, -0.0212], "angle_as_laid_between_film_shortest_in_plane_bond_and_face_shortest_repeat_degrees": 6.5, "k_mesh": [3, 3, 1], "crystals": ["MoSi₂ is indexed in I4/mmm, with a = 3.197 Å, c = 7.811 Å, as DFT relaxed it. It started from the Crystallography Open Database's entry 1010282, which PET-MAD relaxed first."], "structure_relaxed_by_PET_MAD": {"cell_angstrom": [[-6.777, -5.979, 0.0], [5.628, -8.968, 0.0], [0.0, 0.0, 25.847]], "elements": ["Si", "Si", "Si", "Si", "Si", "Si", "Si", "Mo", "Mo", "Mo", "Mo", "Mo", "Mo", "Mo", "Si", "Si", "Si", "Si", "Si", "Si", "Si", "Si", "Si", "Si", "Si", "Si", "Si", "Si", "Mo", "Mo", "Mo", "Mo", "Mo", "Mo", "Mo", "Si", "Si", "Si", "Si", "Si", "Si", "Si", "Si", "Si", "Si", "Si", "Si", "Si", "Si", "Mo", "Mo", "Mo", "Mo", "Mo", "Mo", "Mo", "Si", "Si", "Si", "Si", "Si", "Si", "Si", "Cu", "Cu", "Cu", "Cu", "Cu", "Cu", "Cu", "Cu", "Cu", "Cu", "Cu", "Cu", "Cu", "Cu", "Cu", "Cu", "Cu", "Cu", "Cu", "Cu", "Cu", "Cu", "Cu", "Cu", "Cu", "Cu", "Cu", "Cu", "Cu", "Cu", "Cu", "Cu", "Cu", "Cu", "Cu", "Cu", "Cu", "Cu", "Cu", "Cu", "Cu", "Cu", "Cu", "Cu", "Cu", "Cu", "Cu", "Cu", "Cu", "Cu", "Cu", "Cu", "Cu", "Cu", "Cu", "Cu", "Cu", "Cu", "Cu", "Cu"], "positions_angstrom": [[-3.308, -10.71, 5.5], [-2.176, -7.721, 5.5], [0.088, -1.742, 5.5], [-1.044, -4.731, 5.5], [0.072, -13.7, 5.5], [1.204, -10.71, 5.5], [2.337, -7.721, 5.5], [-1.09, -9.842, 6.389], [0.042, -6.853, 6.389], [-4.47, -6.853, 6.389], [1.174, -3.863, 6.389], [-3.338, -3.863, 6.389], [3.422, -9.842, 6.389], [-2.222, -12.832, 6.389], [-0.011, -11.96, 7.295], [1.122, -8.97, 7.295], [-3.391, -8.97, 7.295], [2.254, -5.981, 7.295], [-2.259, -5.981, 7.295], [-1.127, -2.992, 7.295], [-6.771, -5.981, 7.295], [-2.259, -11.108, 8.276], [-1.127, -8.119, 8.276], [1.138, -2.14, 8.276], [0.005, -5.129, 8.276], [-4.507, -5.129, 8.276], [2.253, -11.108, 8.276], [3.386, -8.119, 8.276], [0.0, -10.255, 9.281], [1.132, -7.266, 9.281], [-3.38, -7.266, 9.281], [2.265, -4.276, 9.281], [-2.248, -4.276, 9.281], [-1.116, -1.287, 9.281], [-1.132, -13.244, 9.281], [-2.27, -9.379, 10.316], [-1.138, -6.4, 10.321], [-5.654, -6.422, 10.285], [-0.016, -3.423, 10.319], [1.125, -12.403, 10.252], [2.251, -9.386, 10.27], [3.372, -6.393, 10.292], [-1.123, -11.544, 11.193], [0.009, -8.553, 11.247], [-4.494, -8.544, 11.25], [1.158, -5.527, 11.263], [-3.364, -5.59, 11.272], [-2.24, -2.587, 11.258], [4.521, -8.549, 11.23], [-3.376, -10.656, 12.237], [-2.25, -7.696, 12.284], [-0.029, -1.702, 12.204], [-1.137, -4.715, 12.262], [-0.021, -13.661, 12.149], [1.108, -10.696, 12.131], [2.266, -7.677, 12.197], [-1.094, -9.933, 13.079], [0.045, -6.842, 13.046], [-4.627, -6.862, 13.141], [1.134, -3.765, 13.15], [-3.48, -3.847, 13.05], [3.28, -9.771, 13.042], [-2.234, -12.785, 13.046], [-0.468, -16.922, 14.858], [-1.312, -19.229, 14.986], [-2.134, -21.498, 14.997], [-2.851, -13.922, 14.917], [-2.884, -16.381, 15.075], [-3.668, -18.702, 15.076], [-4.494, -20.999, 14.891], [2.02, -17.543, 14.653], [1.171, -19.836, 14.886], [-5.256, -13.208, 14.881], [-5.423, -15.661, 14.691], [-6.294, -18.032, 14.63], [-0.322, -14.452, 14.748], [-7.991, -14.927, 15.071], [-2.026, -11.346, 14.884], [0.854, -15.932, 16.716], [0.341, -18.34, 16.736], [-0.376, -20.709, 16.759], [-1.087, -12.919, 16.642], [-1.573, -15.311, 16.775], [-2.134, -17.767, 16.837], [-2.884, -20.133, 16.844], [-3.502, -22.518, 16.774], [-2.863, -9.967, 16.757], [-3.557, -12.35, 16.727], [-4.147, -14.78, 16.758], [-4.691, -17.155, 16.7], [-5.433, -19.501, 16.684], [-6.549, -14.133, 16.794], [-7.102, -16.565, 16.67], [-0.682, -16.838, 18.567], [-1.287, -19.23, 18.567], [-1.892, -21.621, 18.567], [-2.558, -13.849, 18.567], [-3.163, -16.24, 18.567], [-3.768, -18.632, 18.567], [-4.373, -21.023, 18.567], [1.799, -17.436, 18.567], [1.194, -19.828, 18.567], [-5.04, -13.251, 18.567], [-5.644, -15.642, 18.567], [-6.25, -18.034, 18.567], [-0.077, -14.446, 18.567], [-8.126, -15.044, 18.567], [-1.954, -11.457, 18.567], [0.861, -15.941, 20.347], [0.256, -18.333, 20.347], [-0.349, -20.724, 20.347], [-1.015, -12.952, 20.347], [-1.62, -15.343, 20.347], [-2.225, -17.735, 20.347], [-2.83, -20.126, 20.347], [-3.435, -22.518, 20.347], [-2.892, -9.962, 20.347], [-3.496, -12.354, 20.347], [-4.101, -14.745, 20.347], [-4.706, -17.137, 20.347], [-5.311, -19.529, 20.347], [-6.582, -14.148, 20.347], [-7.188, -16.539, 20.347]]}, "structure_relaxed_by_DFT": {"cell_angstrom": [[-6.777, -5.979, 0.0], [5.628, -8.968, 0.0], [0.0, 0.0, 25.847]], "elements": ["Si", "Si", "Si", "Si", "Si", "Si", "Si", "Mo", "Mo", "Mo", "Mo", "Mo", "Mo", "Mo", "Si", "Si", "Si", "Si", "Si", "Si", "Si", "Si", "Si", "Si", "Si", "Si", "Si", "Si", "Mo", "Mo", "Mo", "Mo", "Mo", "Mo", "Mo", "Si", "Si", "Si", "Si", "Si", "Si", "Si", "Si", "Si", "Si", "Si", "Si", "Si", "Si", "Mo", "Mo", "Mo", "Mo", "Mo", "Mo", "Mo", "Si", "Si", "Si", "Si", "Si", "Si", "Si", "Cu", "Cu", "Cu", "Cu", "Cu", "Cu", "Cu", "Cu", "Cu", "Cu", "Cu", "Cu", "Cu", "Cu", "Cu", "Cu", "Cu", "Cu", "Cu", "Cu", "Cu", "Cu", "Cu", "Cu", "Cu", "Cu", "Cu", "Cu", "Cu", "Cu", "Cu", "Cu", "Cu", "Cu", "Cu", "Cu", "Cu", "Cu", "Cu", "Cu", "Cu", "Cu", "Cu", "Cu", "Cu", "Cu", "Cu", "Cu", "Cu", "Cu", "Cu", "Cu", "Cu", "Cu", "Cu", "Cu", "Cu", "Cu", "Cu", "Cu"], "positions_angstrom": [[-3.308, -10.71, 5.5], [-2.176, -7.721, 5.5], [0.088, -1.742, 5.5], [-1.044, -4.731, 5.5], [0.072, -13.7, 5.5], [1.204, -10.71, 5.5], [2.337, -7.721, 5.5], [-1.09, -9.842, 6.389], [0.042, -6.853, 6.389], [-4.47, -6.853, 6.389], [1.174, -3.863, 6.389], [-3.338, -3.863, 6.389], [3.422, -9.842, 6.389], [-2.222, -12.832, 6.389], [-0.011, -11.96, 7.295], [1.122, -8.97, 7.295], [-3.391, -8.97, 7.295], [2.254, -5.981, 7.295], [-2.259, -5.981, 7.295], [-1.127, -2.992, 7.295], [-6.771, -5.981, 7.295], [-2.259, -11.108, 8.276], [-1.127, -8.119, 8.276], [1.138, -2.14, 8.276], [0.005, -5.129, 8.276], [-4.507, -5.129, 8.276], [2.253, -11.108, 8.276], [3.386, -8.119, 8.276], [0.0, -10.255, 9.281], [1.132, -7.266, 9.281], [-3.38, -7.266, 9.281], [2.265, -4.276, 9.281], [-2.248, -4.276, 9.281], [-1.116, -1.287, 9.281], [-1.132, -13.244, 9.281], [-2.268, -9.379, 10.306], [-1.137, -6.399, 10.314], [-5.647, -6.419, 10.273], [-0.009, -3.425, 10.303], [1.126, -12.405, 10.247], [2.252, -9.394, 10.262], [3.378, -6.396, 10.28], [-1.127, -11.54, 11.191], [0.004, -8.551, 11.244], [-4.504, -8.533, 11.253], [1.151, -5.522, 11.262], [-3.378, -5.597, 11.275], [-2.244, -2.585, 11.256], [4.516, -8.552, 11.222], [-3.394, -10.647, 12.225], [-2.264, -7.694, 12.29], [-0.041, -1.694, 12.181], [-1.154, -4.708, 12.257], [-0.042, -13.653, 12.143], [1.096, -10.692, 12.126], [2.248, -7.675, 12.178], [-1.106, -9.917, 13.046], [0.041, -6.83, 13.031], [-4.652, -6.846, 13.148], [1.123, -3.754, 13.136], [-3.492, -3.855, 13.018], [3.268, -9.766, 13.022], [-2.276, -12.779, 12.996], [-0.608, -16.906, 14.853], [-1.325, -19.272, 14.953], [-2.058, -21.564, 15.023], [-2.752, -13.894, 14.917], [-3.02, -16.325, 15.106], [-3.674, -18.665, 15.034], [-4.4, -20.987, 14.827], [1.914, -17.485, 14.683], [1.18, -19.827, 14.865], [-5.195, -13.208, 14.858], [-5.508, -15.652, 14.693], [-6.252, -18.028, 14.654], [-0.206, -14.434, 14.79], [-8.089, -14.956, 15.042], [-2.007, -11.382, 14.857], [0.86, -15.942, 16.65], [0.311, -18.334, 16.691], [-0.359, -20.716, 16.727], [-1.06, -12.925, 16.633], [-1.577, -15.321, 16.739], [-2.151, -17.765, 16.787], [-2.881, -20.128, 16.788], [-3.512, -22.517, 16.744], [-2.892, -9.972, 16.715], [-3.541, -12.351, 16.701], [-4.149, -14.761, 16.716], [-4.731, -17.151, 16.686], [-5.398, -19.525, 16.658], [-6.567, -14.141, 16.729], [-7.138, -16.553, 16.651], [-0.69, -16.84, 18.513], [-1.295, -19.231, 18.513], [-1.9, -21.623, 18.513], [-2.566, -13.85, 18.513], [-3.171, -16.242, 18.513], [-3.776, -18.633, 18.513], [-4.381, -21.025, 18.513], [1.791, -17.438, 18.513], [1.186, -19.829, 18.513], [-5.047, -13.252, 18.513], [-5.652, -15.644, 18.513], [-6.257, -18.035, 18.513], [-0.085, -14.448, 18.513], [-8.133, -15.046, 18.513], [-1.961, -11.458, 18.513], [0.853, -15.943, 20.294], [0.248, -18.334, 20.294], [-0.356, -20.726, 20.294], [-1.023, -12.953, 20.294], [-1.628, -15.345, 20.294], [-2.233, -17.736, 20.294], [-2.838, -20.128, 20.294], [-3.443, -22.52, 20.294], [-2.899, -9.964, 20.294], [-3.504, -12.355, 20.294], [-4.109, -14.747, 20.294], [-4.714, -17.138, 20.294], [-5.319, -19.53, 20.294], [-6.59, -14.149, 20.294], [-7.195, -16.541, 20.294]]}, "run_times": ["search of a film's placings with PET-MAD (123 atoms): 73 s on 16 vCPUs (AMD EPYC).", "r²SCAN+rVV10 relaxation of a slab, 5 runs (60 to 123 atoms): 32 to 346 s each on 16 vCPUs (AMD EPYC, Intel Xeon)."]}